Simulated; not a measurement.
{"formula": "SrFe2O4", "space_group": "P2_1/m", "property": "band gap", "method": {"name": "HSE06, without phonons or spin–orbit coupling", "program": "dft", "known_error": "In our tests on 44 magnetic insulators of 3d metals, HSE06 missed the measured gap, mostly an edge of absorption, by 0.7 eV on average, and was usually too wide."}, "notes": ["Whether the gap is direct is judged in the zone of the magnetic cell, which is twice as large as the crystal's primitive cell and folds its bands.", "Excitations within a partly filled d shell can absorb light far below this gap.", "The remaining notes are on the crystal's structure and ground state.", "r²SCAN+U can choose the wrong magnetic order, or give one to a crystal that really has none."], "caution": "The crystal's structure or ground state is in some doubt; see the notes after the results.", "values": {"band_gap_eV": 2.92, "gap_type": "direct", "least_direct_gap_eV": 2.92, "sizes_of_the_largest_moments_within_atomic_spheres_μB": {"Fe": 4.0, "O": 0.25}}, "structure": {"cell": {"a": 5.912, "b": 4.011, "c": 7.548, "beta": 101.4}, "sites": [["Sr", "2e", 0.2292, 0.25, 0.4235], ["Fe", "2e", 0.3448, 0.25, 0.8668], ["Fe", "2e", 0.8429, 0.25, 0.8906], ["O", "2e", 0.0403, 0.25, 0.6948], ["O", "2e", 0.1454, 0.25, 0.0741], ["O", "2e", 0.5568, 0.25, 0.6919], ["O", "2e", 0.6402, 0.25, 0.0734]], "relaxed_in": "r²SCAN+U (U = 2.5 eV on Fe)", "starting_structure": "a calculated one from the Open Quantum Materials Database"}, "ground_state": {"method": "r²SCAN+U", "program": "dft", "energy_above_hull_meV_per_atom": 20, "band_gap_eV": 1.98, "magnetic_order": "antiferromagnetic"}, "notes_on_the_results": {"notes": ["The remaining notes are on the crystal's structure and ground state.", "Another structure of this formula, a measured one (COD 1526519) in space group P2_1/c, lies 18 meV per atom below the crystal."]}, "run_times": {"this_property": ["HSE06 single point with band energies (28 atoms, 36 k-points, bands at 6 k-points, spin-polarised): 83 s on 16 vCPUs (AMD EPYC)."]}}